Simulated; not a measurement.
{"formula": "BaP4O11", "space_group": "P2_1/c", "property": "relaxed structure and formation energy", "method": {"name": "r²SCAN", "program": "dft", "known_error": "On oxides and halides in our tests, it missed measured formation enthalpies by 0.07 eV per atom and volumes by 1% on average. Its competing phases and elements may have used any of our builds. Put on one zero, their energies agreed within 0.13 meV per atom in nine of ten, but about one magnetic run in fifty ended in another state."}, "notes": ["The hull is built from a list of measured and predicted phases of these elements, in the same method. Most of those were relaxed by a learned potential and then loosely by DFT, which in a few left the potential's cell as it was.", "A label such as P1 counts that element's sites, in the structure's order.", "The formation energy is relative to bcc Ba, black P (measured enthalpies usually start from red P or else from white P, which lies higher) and O₂ molecules.", "The gap in r²SCAN is typically 20 to 30% too narrow, by our tests."], "caution": "Some of these results are doubtful; see the notes after them.", "structure": {"cell": {"a": 6.559, "b": 21.686, "c": 8.434, "beta": 110.11}, "sites": [["Ba", "4e", -0.0434, 0.1088, 0.352], ["P", "4e", 0.3374, 0.0648, 0.8076], ["P", "4e", 0.4169, 0.683, 0.5939], ["P", "4e", 0.4518, 0.6956, 0.9581], ["P", "4e", 0.3555, 0.0342, 0.1522], ["O", "4e", 0.1773, 0.0509, 0.642], ["O", "4e", 0.2191, 0.6582, 0.47], ["O", "4e", 0.2505, 0.6813, -0.0085], ["O", "4e", 0.1763, 0.0369, 0.2183], ["O", "4e", 0.2493, 0.0427, -0.0519], ["O", "4e", 0.3848, 0.7097, 0.7555], ["O", "4e", 0.4457, 0.5721, 0.2862], ["O", "4e", 0.3528, 0.1566, 0.4882], ["O", "4e", 0.384, 0.1362, 0.84], ["O", "4e", 0.4283, 0.5385, 0.656], ["O", "4e", 0.5331, 0.735, 0.5279]], "relaxed_in": "r²SCAN", "before_relaxation": {"source": "a calculated one from the Materials Project", "space_group": "P2_1/c", "cell": {"a": 6.351, "b": 23.424, "c": 8.154, "beta": 106.79}, "sites": [["Ba", "4e", 0.0073, 0.1135, 0.3703], ["P", "4e", 0.3443, 0.0738, 0.8442], ["P", "4e", 0.3592, 0.6803, 0.5674], ["P", "4e", 0.4101, 0.7027, 0.9508], ["P", "4e", 0.416, 0.0294, 0.1999], ["O", "4e", 0.1512, 0.0751, 0.6914], ["O", "4e", 0.1522, 0.6564, 0.4572], ["O", "4e", 0.2123, 0.6903, 0.0072], ["O", "4e", 0.2576, 0.0329, 0.302], ["O", "4e", 0.2775, 0.0505, 0.0039], ["O", "4e", 0.3342, 0.7046, 0.74], ["O", "4e", 0.3642, 0.557, 0.2547], ["O", "4e", 0.3806, 0.1705, 0.4901], ["O", "4e", 0.4372, 0.1369, 0.8896], ["O", "4e", 0.4441, 0.5397, 0.666], ["O", "4e", 0.471, 0.7291, 0.4866]]}}, "values": {"formation_energy_eV_per_atom": -2.459, "energy_above_hull_meV_per_atom": 14, "cohesive_energy_eV_per_atom": 5.39, "band_gap_eV": 6.05, "gap_is_direct": false, "least_direct_gap_eV": 6.08, "density_g_per_cm3": 2.58, "volume_Å3_per_atom": 17.6, "magnetic_order": "none", "dimensions_of_bonding": 3, "is_polar": false, "nearest_neighbours_Å": {"P–O": 1.46, "Ba–O": 2.62}, "neighbours": {"Ba": "6 O at 2.62 to 2.77 Å [1 more O at 3.58 Å]", "P1, P2, P3 and P4": "4 O at 1.46 to 1.64 Å", "O1, O2, O3, O4, O7 and O8": "1 P at 1.46 to 1.48 Å and 1 Ba at 2.62 to 2.77 Å", "O5, O6, O9, O10 and O11": "2 P at 1.56 to 1.64 Å (128 to 141° apart)"}, "lowest_mixture_of_other_formulas": [{"formula": "Ba2P6O17", "space_group": "P2_1", "share_of_atoms": 0.781, "formation_energy_eV_per_atom": -2.573, "structure_is_from": "the Materials Project"}, {"formula": "P2O5", "space_group": "Pnma", "share_of_atoms": 0.219, "formation_energy_eV_per_atom": -2.118, "structure_is_from": "the Materials Project"}], "energy_above_that_mixture_meV_per_atom": 14}, "notes_on_the_results": {"notes": ["DFT reaches this structure both by itself and after a learned potential has taken the relaxation's first steps. No distortion of lower symmetry was looked for, except any that an order of spins or orbitals brings, so the crystal may be unstable against one.", "The crystal's relaxation moved far from the starting structure.", "Through its 6 O, Ba shares corners with 6 P. Through their 4 O, P1 and P2 each share corners with 1 Ba and 3 P (P–O–P 128 to 141°). Through their 4 O, P3 and P4 each share corners with 2 Ba and 2 P (P–O–P 128 to 141°).", "Another structure of this formula, one from the Materials Project in space group P2_1/c too but with its atoms arranged differently, lies 9 meV per atom below the crystal. That structure has a formation energy of −2.469 eV per atom and 17.7 Å³ per atom, and is listed with 64 atoms in its primitive cell. On its own mesh of k-points, that structure's gap is 6.1 eV in r²SCAN.", "No moments survive from a start with parallel spins.", "The band gap is indirect, from the zone-boundary point k = (0.5, 0.5, −0.5) to Γ. The least direct gap lies at Γ. Here k is in the reciprocal axes of the conventional cell."]}, "run_times": {"relaxation_and_ground_state": ["The learned potential PET-MAD, first guess at the structure, which DFT may not use (64 atoms): 36 s on 4 vCPUs (AMD EPYC).", "r²SCAN single point, 3 runs (64 atoms): from 28 s to 60 s (both of those: 10 k-points, spin-polarised) on 16 vCPUs (Intel Xeon), summing to 2.4 min.", "r²SCAN relaxation, 3 runs (64 atoms): from 10 s (9 k-points, 2 steps) to 82 s (10 k-points, 11 steps) on 16 vCPUs, summing to 2.1 min.", "r²SCAN single point with band energies, 2 runs (64 atoms, 10 k-points): 19 s (bands at 21 k-points) and 69 s (bands at 42 k-points) on 16 vCPUs.", "Together these used 98 vCPU-minutes."]}}